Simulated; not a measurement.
{"formula": "Ba2AgIn2", "space_group": "C2/m", "property": "plasma frequency and Fermi velocity", "method": {"name": "r²SCAN", "program": "The DFT code and BoltzTraP2 26.3.1", "known_error": "In our tests on 28 metals, its plasma frequencies missed the measured ones by 13% in the median and were mostly too high, most of all in the magnets Fe and FeSn, at 1.7 and 2.6 times the measured."}, "notes": ["BoltzTraP2 interpolated the bands from 466 irreducible k-points. The sums over the Fermi surface are at 300 K, without spin–orbit coupling. The plasma frequency is Drude's, unscreened. All electrons are taken to have one mean free path λ, which isn't calculated. Correlations that make electrons heavier are left out."], "values": {"plasma_frequency_eV": 2.21, "rms_fermi_velocity_1e5_m_per_s": 3.32, "resistivity_times_mean_free_path_1e-16_ohm_m2": 37.0, "lowest_plasma_frequency_eV": 1.77, "highest_plasma_frequency_eV": 2.51, "resistivity_times_mean_free_path_along_best_axis_1e-16_ohm_m2": 30.2, "resistivity_times_mean_free_path_along_worst_axis_1e-16_ohm_m2": 53.1}, "structure": {"cell": {"a": 12.839, "b": 5.315, "c": 10.277, "beta": 110.73}, "sites": [["Ba", "4i", 0.113, 0, 0.3963], ["Ba", "4i", 0.1578, 0, 0.0131], ["Ag", "4i", 0.2231, 0, 0.7293], ["In", "4i", 0.3988, 0, 0.3385], ["In", "4i", 0.4619, 0, 0.8504]], "relaxed_in": "r²SCAN", "starting_structure": "a calculated one from the Alexandria database"}, "ground_state": {"method": "r²SCAN", "program": "dft", "energy_above_hull_meV_per_atom": 49, "magnetic_order": "none"}, "notes_on_the_results": {"notes": ["The plasma frequency is 2.51 eV along a, 2.29 along b and 1.77 normal to the ab plane, with a root mean square of 2.21. On their own k-mesh, these sums have 0.56 states per eV and atom at the Fermi level.", "The resistivity times λ is 30.2 × 10⁻¹⁶ Ω m² at 6° from a, 34.5 along b and 53.1 at 6° from the normal to the ab plane, with a harmonic mean of 37.0."]}, "run_times": {"this_property": ["r²SCAN single point with band energies, 5 runs (10 atoms, 144 k-points): from 19 s (bands at 69 k-points) to 27 s (bands at 320 k-points) on 16 vCPUs (AMD EPYC), summing to 1.9 min.", "BoltzTraP2, band interpolation and Boltzmann transport, 3 runs (10 atoms, 5 bands): from 2 s (69 irreducible k-points) to 2 s (466 irreducible k-points) on 4 vCPUs (AMD EPYC), summing to 6 s.", "Together these used 31 vCPU-minutes."]}}